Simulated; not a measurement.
{"formula": "Ba3(BO3)As", "space_group": "P6_3/mmc", "property": "surface energy and band edges", "of": {"face": "(1 1 -2 4)", "termination": "BaO, with BaBOAs at 0.91 Å beneath it as cut"}, "method": {"name": "r²SCAN on a slab, with HSE06 for the band edges that are marked so", "program": "dft", "known_error": "In our tests on ten faces, ionisation energies were on average 0.4 eV off in HSE06 and 0.8 in r²SCAN, and up to 1.1 and 1.7 too low (MgO), and seven faces' affinities 0.3 and 0.4 eV off on average, and up to 0.9 and 1.2; the surface energy is untested."}, "notes": ["The band edges are the crystal's own, and leave out the face's states in the gap.", "The cut breaks 11.7 Ba–O (2.74 to 2.77 Å) and 7.0 Ba–As (3.48 to 3.50 Å) bonds per nm², for the two new faces together.", "The slab is bare and stoichiometric. A learned potential (PET-OMat) chose its cut and starting positions, from which r²SCAN relaxed it, with its middle held. A reconstruction may have been missed.", "The remaining notes are on the crystal's structure and ground state.", "The gap in r²SCAN is typically 20 to 30% too narrow, by our tests."], "caution": "Some of these results are doubtful; see the notes after them.", "values": {"surface_energy_J_per_m2": 0.68, "ionisation_energy_eV": 2.7, "electron_affinity_eV": 0.88, "ionisation_energy_hse06_eV": 2.96, "electron_affinity_hse06_eV": 0.67, "gap_at_face_eV": 1.41, "empty_surface_states_below_conduction_bottom_eV": 0.41, "tensile_surface_stress_averaged_over_directions_N_per_m": -0.4, "outer_atoms_move_out_from_slab_middle_A": {"Ba": -0.1, "O": 0.11}}, "structure": {"cell": {"a": 5.534, "c": 13.914}, "sites": [["Ba", "2b", 0, 0, 0.25], ["Ba", "4f", "1/3", "2/3", 0.6021], ["B", "2c", "1/3", "2/3", 0.25], ["As", "2a", 0, 0, 0], ["O", "6h", 0.4782, 0.9564, 0.25]], "relaxed_in": "r²SCAN", "starting_structure": "a measured one from the Crystallography Open Database", "slab": {"atoms": 128, "thickness_A": 17.3, "surface_cell": {"a": 9.59, "b": 17.78, "gamma": 90.0}}}, "ground_state": {"method": "r²SCAN", "program": "dft", "energy_above_hull_meV_per_atom": 0, "magnetic_order": "none"}, "notes_on_the_results": {"notes": ["Relaxing moves Ba atoms by up to 1.3 Å, so the values are of a face that has rearranged, and may no longer end as it was cut.", "The lowest of the face's empty states lies only 1.29 eV under the vacuum level, and so may reach well outside the face."]}, "run_times": {"this_property": ["The learned potential PET-OMat, first guess at the structure, which DFT may not use (16 atoms): 8 s on 4 vCPUs (AMD EPYC).", "The learned potential PET-OMat, screening and relaxations of candidate slabs, 4 runs (at most 128 atoms): from 71 s (1 face) to 13 min (13 faces) on 16 vCPUs (AMD EPYC), summing to 21 min.", "r²SCAN relaxation in a fixed cell, 6 runs (cell with vacuum): from 31 s (32 atoms, 6 k-points, 7 steps) to 8.0 min (192 atoms, 4 k-points, 8 steps) on 16 vCPUs, summing to 16 min.", "r²SCAN single point, 18 runs: from 10 s (16 atoms, 500 k-points) to 8.0 min (96 atoms, 30 k-points, cell with vacuum) on 16 vCPUs (AMD EPYC), summing to 31 min.", "r²SCAN single point, 6 runs: from 11 s (16 atoms, 32 k-points) to 80 s (32 atoms, 16 k-points, cell with vacuum) on 4 vCPUs (AMD EPYC), summing to 3.4 min.", "r²SCAN single point with band energies, 3 runs (cell with vacuum): from 71 s (64 atoms, 18 k-points, bands at 18 k-points) to 8.5 min (192 atoms, 6 k-points, bands at 10 k-points) on 16 vCPUs (AMD EPYC), summing to 14 min.", "r²SCAN single point with band energies (16 atoms, 32 k-points, bands at 1 k-point): 10 s on 4 vCPUs (AMD EPYC).", "HSE06 single point with band energies (16 atoms, 32 k-points, bands at 1 k-point): 30 s on 16 vCPUs (AMD EPYC).", "HSE06 single point (80 atoms, 2 k-points, cell with vacuum): 1.7 h on 32 vCPUs (Intel Xeon).", "HSE06 single point (32 atoms, 6 k-points, cell with vacuum): 9.5 min on 16 vCPUs (AMD EPYC).", "HSE06 single point, out of memory (128 atoms, 2 k-points, cell with vacuum): 22 s on 16 vCPUs (AMD EPYC).", "Together these used 80 vCPU-hours.", "These runs were for 6 cuts of its faces together."]}}